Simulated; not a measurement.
{"formula": "ZrFeRhGa", "space_group": "F-43m", "property": "a calculation that gave no result", "of": {"calculation": "small strains"}, "method": {"name": "small strains, for the crystal as relaxed in r²SCAN", "program": "The DFT code for the ground state"}, "notes": ["The remaining notes are on the crystal's structure and ground state.", "r²SCAN puts the magnetic metals Cr, Fe and Co too low in energy beside many of their compounds, so one that has been made can seem unstable, most of all where that element is among its competing phases.", "r²SCAN can give a metal moments that are too large, or that the real one lacks, and can choose the wrong order."], "caution": "The crystal's structure or ground state is in some doubt; see the notes after the results.", "structure": {"cell": {"a": 6.232}, "sites": [["Zr", "4a", 0, 0, 0], ["Fe", "4c", 0.25, 0.25, 0.25], ["Rh", "4d", 0.75, 0.75, 0.75], ["Ga", "4b", 0.5, 0.5, 0.5]], "relaxed_in": "r²SCAN", "starting_structure": "a calculated one from the Open Quantum Materials Database"}, "ground_state": {"method": "r²SCAN", "program": "dft", "energy_above_hull_meV_per_atom": 162, "magnetic_order": "antiferromagnetic"}, "notes_on_the_results": {"notes": ["A strained cell's electrons did not reach self-consistency.", "The remaining notes are on the crystal's structure and ground state.", "In its magnetic order, a distortion strains the crystal by up to 1.3%, which is averaged out in the structure that is given."]}, "run_times": {"this_calculation": ["r²SCAN relaxation in a fixed cell for the elastic constants, with its SCF unconverged, 4 runs (8 atoms, 2,475 k-points, spin-polarised): 16 to 39 min each on 16 vCPUs (AMD EPYC), summing to 1.8 h."]}}